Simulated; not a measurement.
{"formula": "YTaPt2Sn2", "space_group": "Pmn2_1", "property": "band gap under pressure", "method": {"name": "r²SCAN, from cells of slightly less and more volume with the shape and atoms relaxed, at 0 K", "program": "dft", "known_error": "In our tests of r²SCAN on nine mostly stiff crystals without moments, the gap's dE/d ln V was on average 1.0 eV from the measured one and its dE/dP 7 meV per GPa, though a soft crystal's error per GPa can be many times that."}, "notes": ["The slopes leave out spin–orbit coupling, which can change them.", "The remaining notes are on the crystal's structure and ground state.", "In an intermetallic compound, boride, carbide or silicide of a transition metal, the gap in r²SCAN can be too wide as well as too narrow.", "With spin–orbit coupling a gap in r²SCAN is usually too narrow, so it needn't be nearer the real one than the gap without."], "caution": "Some of these results are doubtful; see the notes after them.", "structure": {"cell": {"a": 4.513, "b": 9.075, "c": 6.421}, "sites": [["Y", "2a", 0, 0.1226, 0], ["Ta", "2a", 0, 0.6216, 0.0079], ["Pt", "2a", 0, 0.391, 0.2704], ["Pt", "2a", 0, 0.8526, 0.2345], ["Sn", "2a", 0, 0.1294, 0.4931], ["Sn", "2a", 0, 0.6254, 0.5202]], "relaxed_in": "r²SCAN", "starting_structure": "a calculated one from the Open Quantum Materials Database"}, "values": {"gap_slope_with_pressure_meV_per_GPa": 1.0, "gap_slope_with_log_volume_eV": -0.13, "least_direct_gap_slope_with_log_volume_eV": -0.6, "hydrostatic_bulk_modulus_GPa": 133}, "ground_state": {"method": "r²SCAN", "program": "dft", "energy_above_hull_meV_per_atom": 0, "band_gap_eV": 0.84, "band_gap_with_spin_orbit_eV": 0.73, "magnetic_order": "none"}, "notes_on_the_results": {"notes": ["With 2% less and more volume (steps of 0.02 in ln V), and the shape and atoms relaxed, the pressure changes by +2.80 and −2.54 GPa, which is a bulk modulus of 133 GPa. Each 1% of volume changes a by 0.30%, b by 0.37% and c by 0.33%.", "The r²SCAN gap changes by +3 meV when squeezed and by −2 meV when stretched, so dE/d ln V is −0.13 eV and dE/dP is 1.0 meV per GPa.", "The least direct gap changes by +12 meV when squeezed and by −11 meV when stretched, so its dE/d ln V is −0.60 eV and its dE/dP is 4.5 meV per GPa.", "A slope of under 1 eV in the volume is within the method's error, so even its sign is unsure."]}, "run_times": {"this_property": ["r²SCAN relaxation in a fixed cell, 6 runs (12 atoms, 140 k-points): from 7 s (1 step) to 81 s (5 steps) on 16 vCPUs, summing to 3.5 min.", "r²SCAN single point with band energies, 3 runs (12 atoms, 96 k-points, bands at 37 k-points): 34 to 37 s each on 4 vCPUs (Intel Xeon), summing to 1.8 min.", "Together these used 62 vCPU-minutes."]}}